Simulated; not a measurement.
{"formula": "Gd2CBr", "space_group": "P6_3/mmc", "property": "magnetic ground state among collinear orders", "method": {"name": "r²SCAN", "program": "dft", "known_error": "On compounds whose moments are Gd's in our tests, it told rightly whether a magnet has a net moment or is an antiferromagnet in 74 of 88, and gave a net moment to 14 of the 68 antiferromagnets. Its competing phases and elements may have used one too. Put on one zero, their energies agreed within 0.13 meV per atom in nine of ten, but about one magnetic run in fifty ended in another state."}, "notes": ["The moments are spins alone, and a site's is that within a sphere whose radius is about 0.4 of its atom's shortest bond.", "r²SCAN can choose the wrong magnetic order in a metal."], "caution": "Some of these results are doubtful; see the notes after them.", "values": {"magnetic_order": "ferromagnetic", "kind_of_order_is_decided_in_this_method": true, "net_moment_μB_per_formula_unit": 14.75, "magnetisation_T": 1.99, "site_moments_μB": {"Gd": 7.05, "C": -0.22}, "spin_polarisation_at_fermi_level_percent": -30, "list_of_orders": [{"order": "parallel spins", "energy_meV_per_magnetic_atom": 0}, {"order": "spins opposed in none of the Gd–Gd pairs at 3.36 Å, all at 4.58 Å and all at 5.91 Å", "energy_meV_per_magnetic_atom": 11.8}, {"order": "spins opposed in 1/3 of the Gd–Gd pairs at 3.36 Å, none at 4.58 Å and 2/3 at 5.91 Å", "energy_meV_per_magnetic_atom": 31}, {"order": "spins opposed in 2/3 of the Gd–Gd pairs at 3.36 Å, all at 4.58 Å and 1/3 at 5.91 Å", "energy_meV_per_magnetic_atom": 34}, {"order": "spins opposed in all of the Gd–Gd pairs at 3.36 Å, none at 4.58 Å and none at 5.91 Å", "energy_meV_per_magnetic_atom": 52}]}, "structure": {"cell": {"a": 3.733, "c": 14.295}, "sites": [["Gd", "4f", "1/3", "2/3", 0.5899], ["C", "2a", 0, 0, 0], ["Br", "2c", "1/3", "2/3", 0.25]], "relaxed_in": "r²SCAN", "starting_structure": "a calculated one from the Materials Project"}, "ground_state": {"method": "r²SCAN", "program": "dft", "energy_above_hull_meV_per_atom": 0}, "notes_on_the_results": {"notes": ["By their coarse meshes of k-points, the list's energies can be several meV off.", "The polarisation is averaged over about 0.1 eV, and is negative since it favours the minority spin.", "This is the lowest state found from ten collinear starts. The list's distances and energies, per Gd, are from rougher runs with fewer k-points, on the structure relaxed from parallel spins. With the two compared states relaxed and with the full k-points, the best other state lies 10.5 meV per Gd higher. The list leaves out further states, from +35 up."]}}